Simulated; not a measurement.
{"formula": "NiPO4", "space_group": "Pna2_1", "property": "refractive index and optical absorption", "method": {"name": "r²SCAN+U by independent particles, moved to HSE06's gap, without excitons, local fields, phonons or spin–orbit coupling", "program": "dft", "known_error": "We have no test on magnets, and in our tests on 54 other crystals with direct gaps over 1.2 eV, it missed the refractive index measured below the gap by 3% on average."}, "notes": ["In a magnet one shift for all transitions is crude, and those within an ion's own shell, which colour many such crystals, are missing.", "The onsets share the error of HSE06's gap. In our tests on 44 magnetic insulators of 3d metals, HSE06 missed the measured gap, mostly an edge of absorption, by 0.7 eV on average, and was usually too wide.", "The remaining notes are on the crystal's structure and ground state.", "In our tests on oxides, the gap in r²SCAN with a U missed measured ones by 0.5 eV on average, and was about as often too wide as too narrow.", "r²SCAN+U can choose the wrong magnetic order, or give one to a crystal that really has none."], "caution": "Some of these results are doubtful; see the notes after them.", "values": {"refractive_index_at_long_wavelengths": 1.86, "electronic_permittivity": 3.46, "refractive_index_at_589_nm": 2.0, "refractive_index_at_589_nm_by_polarisation": {"along a": 2.02, "along b": 1.98, "along c": 1.98}, "birefringence_at_long_wavelengths": 0.03, "birefringence_at_589_nm": 0.045, "abbe_number": 6.8, "onset_of_direct_absorption_at_1_per_μm_eV": 3.04, "onset_above_band_gap_eV": 0.03, "onset_of_direct_absorption_at_10_per_μm_eV": 3.16, "direct_absorption_at_589_nm_per_μm": 0, "efficiency_of_an_ideal_solar_cell_0.5_μm_thick_by_direct_absorption_percent": 4.1}, "structure": {"cell": {"a": 9.987, "b": 4.915, "c": 6.872}, "sites": [["Ni", "4a", 0.1558, 0.1768, 0], ["P", "4a", 0.093, 0.6738, 0.2532], ["O", "4a", 0.0557, 0.2582, 0.7855], ["O", "4a", 0.1112, 0.3661, 0.2219], ["O", "4a", 0.1426, 0.8158, 0.0676], ["O", "4a", 0.17, 0.7624, 0.4368]], "relaxed_in": "r²SCAN+U (U = 2.4 eV on Ni)", "starting_structure": "a calculated one from the Alexandria database"}, "ground_state": {"method": "r²SCAN+U", "program": "dft", "energy_above_hull_meV_per_atom": 197, "magnetic_order": "antiferromagnetic"}, "notes_on_the_results": {"notes": ["Every transition is moved up by 1.35 eV, which makes the least direct gap 3.01 eV, as in HSE06. That is also its band gap.", "The transition across r²SCAN+U's least direct gap is forbidden or nearly so: its Kane energy 2|p|²/m is under 0.01 eV. No transition at that point up to 3.0 eV higher has a mean Kane energy of 1 eV.", "The polarisations' onsets lie close together: their spread, from where one reaches 1 per μm to where all do, is 0.07 eV.", "Up to 10 eV, the mean ε₂, smoothed by 0.1 eV, has peaks of 5.4 at 3.8 eV and 2.1 at 5.2 eV.", "Sunlight (AM1.5G) offers 1.8 mA/cm² above the band gap of 3.01 eV, of which a film 500 nm thick on a mirror, with no reflection at its front, absorbs 1.7. With only the radiative loss of a perfect absorber with that gap, a film's efficiency would be 4.1%.", "The order of its spins splits polarisations that the given structure makes alike, so the spread of the onsets is unsure, and the birefringence may owe something to that order.", "The remaining notes are on the crystal's structure and ground state.", "Another structure of this formula, one from the Materials Project in space group P2_1/m, lies 73 meV per atom below the crystal."]}, "run_times": {"this_property": ["HSE06 single point with band energies (48 atoms, 8 k-points, bands at 4 k-points, spin-polarised): 88 s on 32 vCPUs (Intel Xeon).", "r²SCAN+U single point with independent-particle optics (48 atoms, 60 k-points, 30-point k-mesh for the optics, 372 bands, k·p interpolation between the k-points, spin-polarised): 14 min on 16 vCPUs (Intel Xeon).", "r²SCAN+U single point with independent-particle optics (48 atoms, 60 k-points, 1 k-point for the optics, 108 empty bands, spin-polarised): 2.7 min on 16 vCPUs (AMD EPYC).", "Together these used 5.3 vCPU-hours."]}}